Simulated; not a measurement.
{"formula": "Sr11Mg2Si10", "space_group": "C2/m", "property": "plasma frequency and Fermi velocity", "method": {"name": "r²SCAN", "program": "The DFT code and BoltzTraP2 26.3.1", "known_error": "In our tests on 28 metals, its plasma frequencies missed the measured ones by 13% in the median and were mostly too high, most of all in the magnets Fe and FeSn, at 1.7 and 2.6 times the measured."}, "notes": ["BoltzTraP2 interpolated the bands from 765 irreducible k-points. The sums over the Fermi surface are at 300 K, without spin–orbit coupling. The plasma frequency is Drude's, unscreened. All electrons are taken to have one mean free path λ, which isn't calculated. Correlations that make electrons heavier are left out.", "These are the figures of the magnetic order that is given, and can change much with that order.", "The remaining notes are on the crystal's structure and ground state.", "r²SCAN can give a metal moments that are too large, or that the real one lacks, and can choose the wrong order."], "structure": {"cell": {"a": 19.695, "b": 4.759, "c": 14.872, "beta": 112.09}, "sites": [["Sr", "2a", 0, 0, 0], ["Sr", "4i", 0.0717, 0, 0.4424], ["Sr", "4i", 0.1441, 0, 0.7162], ["Sr", "4i", 0.294, 0, 0.6223], ["Sr", "4i", 0.3425, 0, 0.8955], ["Sr", "4i", 0.4828, 0, 0.1971], ["Mg", "4i", 0.2801, 0, 0.0828], ["Si", "4i", 0.1113, 0, 0.2366], ["Si", "4i", 0.1433, 0, 0.9297], ["Si", "4i", 0.2398, 0, 0.2532], ["Si", "4i", 0.3307, 0, 0.4205], ["Si", "4i", 0.4544, 0, 0.4163]], "relaxed_in": "r²SCAN", "starting_structure": "a calculated one from the Materials Project"}, "values": {"plasma_frequency_eV": 1.32, "rms_fermi_velocity_1e5_m_per_s": 3.64, "resistivity_times_mean_free_path_1e-16_ohm_m2": 110, "lowest_plasma_frequency_eV": 0.3, "highest_plasma_frequency_eV": 2.14, "resistivity_times_mean_free_path_along_best_axis_1e-16_ohm_m2": 44.3, "resistivity_times_mean_free_path_along_worst_axis_1e-16_ohm_m2": null, "spin_polarisation_of_current_percent": -3}, "ground_state": {"method": "r²SCAN", "program": "dft", "energy_above_hull_meV_per_atom": 6, "magnetic_order": "ferromagnetic", "kind_of_order_is_decided_in_this_method": false}, "notes_on_the_results": {"notes": ["The plasma frequency is 2.14 eV along b, 0.77 at 5° from the normal to the bc plane and 0.30 at 5° from c, with a root mean square of 1.32.", "The resistivity times λ is 44.3 × 10⁻¹⁶ Ω m² along b, 253 at 3° from the normal to the bc plane and 1300 at 3° from c, with a harmonic mean of 110. A product of over 999 isn't given as a value, since it is only rough, and the k-mesh's noise can make it far too low.", "The mean plasma frequency is 0.92 eV for the majority spin and 0.95 eV for the minority spin, which add in squares. In these sums the two spins have 0.05 and 0.09 states per eV and atom, with root-mean-square velocities of 4.27 and 3.24 × 10⁵ m/s. With one relaxation time, the current's spin polarisation is 3%, in favour of the minority spin."]}, "run_times": {"this_property": ["r²SCAN single point with band energies, 8 runs (23 atoms, 144 k-points, spin-polarised): from 55 s (bands at 36 k-points) to 2.2 min (bands at 320 k-points) on 16 vCPUs (AMD EPYC), summing to 13 min.", "BoltzTraP2, band interpolation and Boltzmann transport, 4 runs (23 atoms, 15 bands): from 2 s (36 irreducible k-points) to 5 s (765 irreducible k-points) on 4 vCPUs (Intel Xeon), summing to 12 s.", "Together these used 3.5 vCPU-hours."]}}